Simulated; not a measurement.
{"defect": "interstitial H", "place": "8.5 Å into the In₀.₅Ga₀.₅As from interface 2, the lower cation-terminated (001) face of In₀.₅Ga₀.₅As under Al₂O₃", "stack": "Al₂O₃ on cation-terminated In₀.₅Ga₀.₅As(001)", "series": ["interstitial H in a stack of Al₂O₃ on cation-terminated In₀.₅Ga₀.₅As(001), by its depth at interface 2, the lower cation-terminated (001) face of In₀.₅Ga₀.₅As under Al₂O₃"], "model": "The clean cell has 262 atoms and is 11.8 × 11.7 Å in the plane. It repeats 19 Å of In₀.₅Ga₀.₅As and 13 Å of amorphous Al₂O₃, with no vacuum. The cell is a periodic stack of 19 Å of In₀.₅Ga₀.₅As(001), at its own r²SCAN lattice in the plane, and 13 Å of amorphous Al₂O₃, of about 3.2 g/cm³. The alloy is ordered, with In and Ga in alternate planes that are normal to the interface. The channel's two faces have 19 In–O, 14 Ga–O and 2 Ga–H bonds. The film has just enough oxygen to close every shell. The learned potentials NEP89 and PET-MAD melted the film and cooled it over about 140 ps, with restraints that kept the faces' chosen bonds, the layers and a small dipole, and kept it from crystallising. It was chosen from several such quenches for a clean gap and a weak field in the channel, in r²SCAN. r²SCAN made and undid 12 defects in it, to let it settle, and relaxed its atoms and its period. A real interface has many local structures, and this is only one model. The disorder of so small a cell leaves a built-in field of about 0.5 V/nm in the film, in HSE06, which shifts its levels with depth.", "method": "Plane-wave PAW DFT in our DFT code, with waves that fade out about a cutoff of 510 eV and end at 561, the one k-point (¼, ¼, ¼) and 0.01 eV of Gaussian smearing. The meta-GGA r²SCAN and the screened hybrid HSE06 each relaxed all the atoms, at a fixed lattice. The learned potential PET-MAD, which knows no charge, relaxed 74 starts near this site and proposed 30 forms. Rough neutral single points, and then the relaxed states' orbitals, suggested which charges could be stable with the Fermi level between about -0.2 and 1.2 eV on HSE06's scale below. No charge past ±4 was tried, nor past ±2 in a cell that differs from the clean one only by an O atom or an added H. r²SCAN relaxed the likeliest forms, and some that were built by rule, with the charge +1, 0 or −1. In each charge that it held, it also relaxed any new form among the lowest two that another learned potential found from those forms and 32 or more distortions. That search had two rounds, whose starts and forms are counted together, repeats included. The second had more and other distortions, and handed up to twice as many forms to r²SCAN. HSE06 relaxed the lowest of them and further starts, with the charge +1, 0 or −1. Each charge's lowest state was then solved again, in every functional, with a free spin and a search for lower electronic states. A charge counts only if it stays at the defect. Its periodic images are removed by this study's own solution of Komsa and Pasquarello's model, with a Gaussian charge and a fitted dipole between layers of calculated permittivity, lined up at the far atoms. As a check, HSE06 relaxed each state again in a cell of twice the area, without that search. A layer's band edges are calculated apart, in the same functional on a k-mesh, and lined up by the potential at its inner atoms. They are the bulk material's, and lack a thin layer's confinement, though a monolayer's are those of the lone sheet. A crystal's have r²SCAN's shift from spin–orbit coupling, which nothing else has, and a glass's lie in the tails of its bands. No energy has vibrations or temperature.", "known_errors": "Against 10 measured levels of dangling bonds at Si and SiC under SiO₂, HSE06 was 0.58 eV off on average (28% of the gap). That failed our check, as it did no better between like cases than predicting no change. On Si its +1/0 levels were on average 0.31 eV too low (28%), and its 0/−1 levels 0.13 eV too high (12%). On SiC those of a C adatom over a second-layer C, which may not be the measured centre, were 2.01 eV too high (62%). Against 46 measured levels of main-group defects in bulk crystals, placed in the middle of such stacks' channels, HSE06 gave a value for 43, and was 0.13 eV off on average (7% of the gap). That missed our marks, but beat predicting no change between like cases. Against 24 measured levels of transition metals placed likewise, HSE06 was 0.18 eV off on average (13% of the gap). That passed our check. Against 9 measured levels in insulators, which are less surely assigned, HSE06 gave a value for 7, and was 0.54 eV off on average (8% of the insulator's calculated gap), mostly too low. That missed our marks, but beat predicting no change between like cases. Against 36 measured valence offsets at insulators, HSE06 was 0.73 eV off on average (36% of their size), mostly too low. That missed our marks, but beat predicting no change between like cases. HSE06's isotropic hyperfine couplings were a median of 22% from 9 measured ones. That missed our marks, but beat predicting no change between like cases. This stack's HSE06 barrier for holes from In₀.₅Ga₀.₅As into amorphous Al₂O₃, as a mean over its interfaces, is 0.50 eV (19%) under one laboratory's measurement. This stack's HSE06 barrier for electrons from the valence edge of In₀.₅Ga₀.₅As into amorphous Al₂O₃, as a mean over its interfaces, is 0.08 eV (2%) under the median of 2 laboratories' measurements. A 4×4 k-mesh moved r²SCAN's formation energies of seven defects by up to 0.03 eV (about 1%) in a stack on Si that is 12 Å wide, and a Si vacancy's by 0.18 eV (about 5%) in one of 11 Å. The search for forms had one round unless the method says two, and it can miss a lower one, above all in a glass. After one round, a harder search put some charge over 0.1 eV lower in r²SCAN in 18 of 70 random defects, by 0.55 eV on average (19% of those formation energies) and up to 1.3. After two, a third round did so in 8 of 50 others, by 0.47 eV on average (23% of those formation energies) and up to 1.0. A state with fewer than two unpaired electrons had our DFT code's light search for lower electronic states, and its standard one lowered none of 180 such states. In 139 defects, VASP's r²SCAN levels on the same structures differed by 0.02 eV on average (0.8% of the first layer's HSE06 gap).", "notes": ["At a level outside the gap of In₀.₅Ga₀.₅As, one of the two charges would in time give its carrier to those bands. It stays at the defect here, since this thin cell's gap is wider or its own atoms hold it."], "conventions": "Edges, levels and orbitals count from each functional's own valence edge of In₀.₅Ga₀.₅As, where that layer comes nearest to the defect. A formation energy has the Fermi level there, and exchanges atoms with H₂ molecules. Atoms keep their numbers in the clean stack. The near atoms' places count from the defect's centre, with z across the layers. Each is at its periodic image nearest that, so a bond may cross the cell's edge. An IAO charge is an atom's charge in our DFT code's intrinsic atomic orbitals. A distortion includes any shift of whole layers against each other, which so small a cell can exaggerate.", "band_edges_eV": {"HSE06": {"In₀.₅Ga₀.₅As": {"valence": 0.0, "conduction": 0.52}, "amorphous Al₂O₃": {"valence": -1.88, "conduction": 3.56}}, "HISS": {"In₀.₅Ga₀.₅As": {"valence": 0.0, "conduction": 0.84}, "amorphous Al₂O₃": {"valence": -2.36, "conduction": 4.15}}, "TASK": {"In₀.₅Ga₀.₅As": {"valence": 0.0, "conduction": 0.83}, "amorphous Al₂O₃": {"valence": -1.39, "conduction": 4.72}}, "r²SCAN": {"In₀.₅Ga₀.₅As": {"valence": 0.0, "conduction": 0.19}, "amorphous Al₂O₃": {"valence": -1.27, "conduction": 3.1}}, "G₀W₀ from HSE06, in the bulk crystal, on HSE06's scale, with no like correction to the defect's levels": {"known_error": "G₀W₀'s edges aren't shown to be better than the hybrids'. It has no vertex terms or vibrations, its gap of Si is 1.41 eV, or 26% over the 1.12 measured at room temperature, and a start from r²SCAN made seven crystals' gaps 6 to 15% narrower.", "In₀.₅Ga₀.₅As": {"valence": -0.53, "conduction": 0.14}}}, "lowest held charges as the Fermi level rises through the gap of In₀.₅Ga₀.₅As": {"HSE06": ["+1"], "HISS": ["+1"], "TASK": ["+1", "−1"], "r²SCAN": ["+1"]}, "charge_transition_levels": [{"charges": "+1/0", "eV": {"HSE06": 1.08, "HISS": 1.26, "TASK": 1.04, "r²SCAN": 0.8}, "against In₀.₅Ga₀.₅As": {"over the conduction edge": ["HSE06", "HISS", "TASK", "r²SCAN"]}, "in_HSE06": {"both_charges_can_be_the_lowest": false, "mass_weighted_distortion_angstrom_root_u": 3.2, "note": "The two charges differ in their bonds, so the distortion and any relaxation energy include that rebonding, which may have a barrier.", "from the edges of In₀.₅Ga₀.₅As, eV": {"over_valence": 1.08, "under_conduction": -0.56}, "from the edges of amorphous Al₂O₃, eV": {"over_valence": 2.96, "under_conduction": 2.48}, "at the fixed atoms of charge 0": {"vertical_level_eV": 0.7, "relaxation_energy_eV": 0.39}, "eV in a cell of twice the area": 1.12}}, {"charges": "+1/−1", "eV": {"HSE06": 0.74, "HISS": 0.93, "TASK": 0.62, "r²SCAN": 0.51}, "against In₀.₅Ga₀.₅As": {"over the conduction edge": ["HSE06", "HISS", "r²SCAN"], "in the gap": ["TASK"]}, "in_HSE06": {"both_charges_can_be_the_lowest": true, "mass_weighted_distortion_angstrom_root_u": 11.8, "note": "The two charges differ in their bonds, so the distortion and any relaxation energy include that rebonding, which may have a barrier.", "from the edges of In₀.₅Ga₀.₅As, eV": {"over_valence": 0.74, "under_conduction": -0.22}, "from the edges of amorphous Al₂O₃, eV": {"over_valence": 2.62, "under_conduction": 2.82}, "eV in a cell of twice the area": 0.74}}, {"charges": "0/−1", "eV": {"HSE06": 0.39, "HISS": 0.61, "TASK": 0.19, "r²SCAN": 0.23}, "against In₀.₅Ga₀.₅As": {"in the gap": ["HSE06", "HISS", "TASK"], "over the conduction edge": ["r²SCAN"]}, "in_HSE06": {"both_charges_can_be_the_lowest": false, "mass_weighted_distortion_angstrom_root_u": 11.0, "note": "The two charges differ in their bonds, so the distortion and any relaxation energy include that rebonding, which may have a barrier.", "from the edges of In₀.₅Ga₀.₅As, eV": {"over_valence": 0.39, "under_conduction": 0.12}, "from the edges of amorphous Al₂O₃, eV": {"over_valence": 2.27, "under_conduction": 3.16}, "eV in a cell of twice the area": 0.35}}], "U = E(q+1) + E(q−1) − 2E(q), in eV, by q": {"0": {"HSE06": -0.69, "HISS": -0.65, "TASK": -0.84, "r²SCAN": -0.57}}, "charge_states": [{"charge": "+1", "formation_energy_eV": {"HSE06": 0.64, "HISS": 0.48, "r²SCAN": 0.83}, "in_HSE06": {"net_spin_moment_mu_B": 0, "atoms": [{"atom": "H263", "bonds_angstrom": {"As48": 1.53}, "iao_charge": -0.04}, {"atom": "As48", "bonds_angstrom": {"H263": 1.53, "Ga40": 2.481, "In51": 2.633, "In33": 2.639}, "bond_angles_degrees": [97.8, 103.4, 105.7, 111.9, 117.2, 117.8], "iao_charge": -0.01, "iao_charge_in_the_clean_stack": -0.17}, {"atom": "Ga54", "bonds_angstrom": {"As62": 2.416, "As45": 2.431, "As63": 2.433}, "bond_angles_degrees": [117.5, 117.8, 120.0], "iao_charge": 0.21, "iao_charge_in_the_clean_stack": 0.11}], "new_bonds_angstrom": {"As48–H263": 1.53}, "broken_bonds_angstrom": {"As48–Ga54": 3.51}, "largest_move_of_a_host_atom_angstrom": {"within 5 Å": 0.59, "beyond": 0.12}, "included_correction_for_periodic_images_eV": 0.05, "near_atoms_angstrom": {"H263": [-0.21, -0.16, -0.11], "As48": [0.81, -0.93, -0.95], "Ga54": [-1.05, 1.15, 1.19], "As45": [-2.17, 2.3, -0.64], "In51": [2.23, -2.21, 0.87], "In33": [2.23, 0.9, -2.21], "As63": [-2.17, -0.67, 2.35], "Ga40": [-0.79, -2.27, -2.28], "As62": [0.66, 2.36, 2.4], "As47": [-2.15, -3.59, -0.67], "As31": [-2.09, -0.69, -3.67], "As64": [0.58, -3.61, 2.32], "In37": [-3.69, 0.74, -2.15], "As30": [0.57, 2.37, -3.58], "In55": [-3.74, -2.12, 0.81], "Ga38": [-0.78, 3.79, -2.1], "Ga72": [-0.77, -2.15, 3.8]}}, "change of HSE06's formation energy in a cell of twice the area, eV": 0.03, "higher_forms_without_the_electronic_search": {"r²SCAN": [{"eV_higher": 0.04, "net_spin_moment_mu_B": 0, "new_bonds_angstrom": {"As45–H263": 1.54}, "broken_bonds_angstrom": {"Ga38–As45": 3.47}}, {"eV_higher": 0.11, "net_spin_moment_mu_B": 0, "new_bonds_angstrom": {"In37–H263": 2.05, "As45–H263": 1.53}, "broken_bonds_angstrom": {"In37–As45": 3.52}}]}}, {"charge": "0", "formation_energy_eV": {"HSE06": 1.73, "HISS": 1.74, "r²SCAN": 1.62}, "in_HSE06": {"net_spin_moment_mu_B": 1, "atoms": [{"atom": "H263", "bonds_angstrom": {"As48": 1.694, "Ga54": 1.72}, "bond_angles_degrees": [179.2], "iao_charge": -0.06}, {"atom": "As48", "bonds_angstrom": {"H263": 1.694, "Ga40": 2.437, "In51": 2.59, "In33": 2.603}, "bond_angles_degrees": [96.9, 97.3, 105.2, 113.0, 119.1, 119.2], "iao_charge": -0.1, "iao_charge_in_the_clean_stack": -0.17}, {"atom": "Ga54", "bonds_angstrom": {"H263": 1.72, "As62": 2.445, "As45": 2.463, "As63": 2.477}, "bond_angles_degrees": [99.8, 101.3, 110.4, 113.3, 113.9, 116.3], "iao_charge": 0.08, "iao_charge_in_the_clean_stack": 0.11}], "new_bonds_angstrom": {"As48–H263": 1.69, "Ga54–H263": 1.72}, "broken_bonds_angstrom": {"As48–Ga54": 3.41}, "largest_move_of_a_host_atom_angstrom": {"within 5 Å": 0.59, "beyond": 0.14}, "hirshfeld_spins": {"As48": 0.3, "Ga54": 0.2, "H263": 0.05}, "hyperfine_couplings_MHz": [{"atom": "Ga54", "isotope": "Ga-69", "isotropic": 1298.1, "principal_values": [1238.4, 1238.8, 1417.2]}, {"atom": "As48", "isotope": "As-75", "isotropic": 402.5, "principal_values": [294.4, 297.1, 616.0]}, {"atom": "As45", "isotope": "As-75", "isotropic": 113.3, "principal_values": [102.9, 106.3, 130.8]}, {"atom": "As62", "isotope": "As-75", "isotropic": 84.1, "principal_values": [72.7, 76.5, 102.9]}], "localised_orbitals": [{"eV": 0.77, "spin": "up", "filling": 1.0, "share_on_the_near_atoms": 0.69, "largest_shares": {"As48": 0.24, "H263": 0.15, "Ga54": 0.12, "As63": 0.04}}], "included_correction_for_periodic_images_eV": 0.0, "near_atoms_angstrom": {"H263": [0.0, 0.0, 0.0], "As48": [0.89, -1.02, -1.02], "Ga54": [-0.9, 1.02, 1.05], "As45": [-2.18, 2.32, -0.61], "In51": [2.25, -2.22, 0.83], "In33": [2.25, 0.85, -2.22], "As63": [-2.18, -0.64, 2.37], "Ga40": [-0.77, -2.28, -2.28], "As62": [0.61, 2.38, 2.42], "As47": [-2.15, -3.58, -0.67], "As31": [-2.09, -0.69, -3.65], "In37": [-3.67, 0.77, -2.12], "As30": [0.58, 2.36, -3.56], "As64": [0.58, -3.59, 2.31], "In55": [-3.72, -2.11, 0.84], "Ga38": [-0.8, 3.77, -2.08], "Ga72": [-0.79, -2.13, 3.78]}}, "change of HSE06's formation energy in a cell of twice the area, eV": 0.07, "higher_forms_without_the_electronic_search": {"r²SCAN": [{"eV_higher": 0.28, "net_spin_moment_mu_B": 1, "new_bonds_angstrom": {"As30–H263": 1.58}}, {"eV_higher": 0.41, "net_spin_moment_mu_B": 1, "new_bonds_angstrom": {"In33–H263": 2.08}}]}}, {"charge": "−1", "formation_energy_eV": {"HSE06": 2.12, "HISS": 2.35, "r²SCAN": 1.85}, "in_HSE06": {"net_spin_moment_mu_B": 0, "atoms": [{"atom": "H263", "bonds_angstrom": {"Ga54": 1.65}, "iao_charge": -0.18}, {"atom": "Ga54", "bonds_angstrom": {"H263": 1.65, "As45": 2.441, "As62": 2.479, "As48": 2.479}, "bond_angles_degrees": [89.1, 89.5, 91.3, 117.7, 118.0, 124.3], "iao_charge": 0.1, "iao_charge_in_the_clean_stack": 0.11}, {"atom": "As63", "bonds_angstrom": {"Ga72": 2.45, "In69": 2.595, "In55": 2.598}, "bond_angles_degrees": [99.0, 102.8, 104.6], "iao_charge": -0.24, "iao_charge_in_the_clean_stack": -0.17}], "new_bonds_angstrom": {"Ga54–H263": 1.65}, "broken_bonds_angstrom": {"Ga54–As63": 3.08}, "largest_move_of_a_host_atom_angstrom": {"within 5 Å": 0.82, "beyond": 0.14}, "included_correction_for_periodic_images_eV": 0.04, "near_atoms_angstrom": {"As48": [0.62, -0.77, -0.72], "Ga54": [-0.29, 1.27, 0.35], "H263": [0.75, 2.18, -0.55], "As63": [-1.95, -0.56, 2.19], "In33": [2.16, 0.84, -2.09], "Ga40": [-0.77, -2.19, -2.15], "In51": [2.16, -2.17, 0.84], "As45": [-2.22, 2.33, -0.69], "As62": [0.63, 2.3, 2.41], "As47": [-2.17, -3.59, -0.64], "As31": [-2.08, -0.68, -3.65], "In55": [-3.65, -2.07, 0.93], "As30": [0.58, 2.37, -3.56], "In37": [-3.7, 0.75, -2.14], "As64": [0.59, -3.63, 2.33], "Ga72": [-0.85, -2.13, 3.72], "Ga38": [-0.82, 3.78, -2.11], "In69": [-3.61, 0.75, 3.69]}}, "change of HSE06's formation energy in a cell of twice the area, eV": 0.02, "higher_forms_without_the_electronic_search": {"HSE06": [{"eV_higher": 0.19, "net_spin_moment_mu_B": 0, "new_bonds_angstrom": {"In33–H263": 2.09, "In49–H263": 2.0}}], "r²SCAN": [{"eV_higher": 0.08, "net_spin_moment_mu_B": 0, "new_bonds_angstrom": {"Ga38–H263": 1.64}, "broken_bonds_angstrom": {"As29–Ga38": 3.17}}, {"eV_higher": 0.19, "net_spin_moment_mu_B": 0, "new_bonds_angstrom": {"In33–H263": 2.05, "In49–H263": 1.99}}]}}], "agreement_of_the_functionals": {"formation_energies_of_one_sign": "3 of 3"}, "run_times": ["r²SCAN relaxation in our DFT code (262 atoms): 176 s on 16 vCPUs (AMD EPYC).", "search of the defect's forms with the learned potential PET-MAD, 2 runs (263 atoms): 373 to 408 s each on 16 vCPUs (AMD EPYC).", "r²SCAN single point with a search for lower states in our DFT code (262 atoms): 114 s on 32 vCPUs (AMD EPYC).", "r²SCAN rough single points on the proposed forms in our DFT code, 4 runs (263 atoms): 175 to 275 s each on 16 vCPUs (AMD EPYC 9755, Intel Xeon 6975P-C).", "r²SCAN relaxation in our DFT code, 23 runs (263 atoms): 13 to 28 s each on one H100.", "relaxations with a learned potential, and not DFT, 6 runs (263 atoms): 9 to 15 s each on one shared H100.", "r²SCAN single point with a search for lower states in our DFT code, 3 runs (263 atoms): 15 to 19 s each on one H100.", "HSE06 relaxation in our DFT code (262 atoms): 330 s on 32 vCPUs (AMD EPYC).", "HSE06 single point with a search for lower states in our DFT code (262 atoms): 55 s on one H200.", "HSE06 relaxation in our DFT code, 8 runs (263 to 525 atoms): 20 to 122 s each on one H100.", "HSE06 single point with a search for lower states in our DFT code, 4 runs (263 atoms): 54 to 68 s each on one H100.", "HISS single point with a search for lower states in our DFT code, 4 runs (262 to 263 atoms): 70 to 74 s each on one H100.", "TASK single point with a search for lower states in our DFT code, 3 runs (263 atoms): 16 to 22 s each on one H100.", "TASK single point with a search for lower states in our DFT code (262 atoms): 143 s on 32 vCPUs (AMD EPYC).", "HSE06 relaxation in our DFT code (524 atoms): 81 s on one H200."]}